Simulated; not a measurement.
{"formula": "CuAlSi", "space_group": "F-43m", "property": "Bader charges", "method": {"name": "r²SCAN, with Bader's analysis of the density", "program": "our DFT code", "known_error": "In our tests on over 100 crystals, our DFT code's and VASP's mean charges of an element differed by 0.01 e in the median, and by about 0.3 e at most, in perchlorates, where our DFT code's match a calculation with all the electrons."}, "notes": ["A Bader charge is not an oxidation state: in a salt it's usually smaller, and in an alloy it also counts how the atoms share the space.", "Our own script averages the atoms' charges, and gives any maximum of the density on a bond between two like atoms of a non-metal or metalloid to those atoms.", "Electrons between the atoms, as in an electride, count as an atom's unless the density has a maximum there."], "structure": {"cell": {"a": 5.619}, "sites": [["Cu", "4a", 0, 0, 0], ["Al", "4c", 0.25, 0.25, 0.25], ["Si", "4d", 0.75, 0.75, 0.75]], "relaxed_in": "r²SCAN", "starting_structure": "a calculated one from the Alexandria database"}, "values": {"mean_charges_e": {"Cu": -1.51, "Al": 1.95, "Si": -0.44}, "mean_basin_volumes_Å3": {"Cu": 18.5, "Al": 6.8, "Si": 19.1}}, "ground_state": {"method": "r²SCAN", "program": "our DFT code", "energy_above_hull_meV_per_atom": 64, "magnetic_order": "none"}, "run_times": {"this_property": ["Our DFT code, r²SCAN single point with Bader charges (3 atoms, 17×17×17 k-mesh): 10 s on 4 vCPUs (AMD EPYC)."]}}